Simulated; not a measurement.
{"formula": "CaZrTi2O7", "space_group": "P-1", "property": "relaxed structure and formation energy", "method": {"name": "r²SCAN", "program": "dft", "known_error": "On oxides and halides in our tests, it missed measured formation enthalpies by 0.07 eV per atom and volumes by 1% on average. Its competing phases and elements may have used any of our builds. Put on one zero, their energies agreed within 0.13 meV per atom in nine of ten, but about one magnetic run in fifty ended in another state."}, "notes": ["A learned potential took the relaxation's first steps, and DFT finished it. No distortion of lower symmetry was looked for, except any that an order of spins or orbitals brings, so the crystal may be unstable against one.", "The hull is built from a list of measured and predicted phases of these elements, in the same method. Most of those were relaxed by a learned potential and then loosely by DFT, which in a few left the potential's cell as it was.", "In our tests the cohesive energies of 22 transition metals missed by 0.4 eV per atom on average, and a compound carries its elements' errors in proportion.", "A label such as Ca1 counts that element's sites, in the structure's order.", "The formation energy is relative to fcc Ca, ω-Zr (lower in r²SCAN than its usual form), ω-Ti (lower in r²SCAN than its usual form) and O₂ molecules.", "Our list of phases has no other structure of this formula, so none was compared.", "The relaxed crystal is itself among the listed phases, one from the Materials Project.", "In a wide-gap oxide of Ti, V, Nb, Ta, Mo or W, the gap in r²SCAN is typically 0 to 15% below the measured edge of absorption, by our tests."], "structure": {"cell": {"a": 7.208, "b": 7.234, "c": 11.358, "alpha": 81.01, "beta": 80.86, "gamma": 60.6}, "sites": [["Ca", "2i", -0.0001, 0.2545, 0.4901], ["Ca", "2i", 0.2524, -0.0005, 0.9997], ["Zr", "2i", 0.2555, 0.4982, 0.9751], ["Zr", "2i", 0.4981, 0.2566, 0.4733], ["Ti", "2i", 0.0828, 0.9789, 0.753], ["Ti", "2i", 0.1275, 0.3758, 0.7458], ["Ti", "2i", 0.3575, 0.1349, 0.2479], ["Ti", "2i", 0.3736, 0.6297, 0.2516], ["O", "2i", 0.0395, 0.3806, 0.9174], ["O", "2i", 0.0672, 0.7218, 0.2857], ["O", "2i", 0.0778, 0.3386, 0.2821], ["O", "2i", 0.1098, 0.8281, 0.9014], ["O", "2i", 0.1628, 0.894, 0.6037], ["O", "2i", 0.21, 0.3766, 0.5709], ["O", "2i", 0.2447, 0.9454, 0.222], ["O", "2i", 0.2986, 0.0561, 0.7778], ["O", "2i", 0.3396, 0.4256, 0.7915], ["O", "2i", 0.3778, 0.6183, 0.0824], ["O", "2i", 0.3803, 0.2037, 0.0737], ["O", "2i", 0.3791, 0.6245, 0.4206], ["O", "2i", 0.3827, 0.0356, 0.4158], ["O", "2i", 0.4441, 0.3357, 0.2905]], "relaxed_in": "r²SCAN", "before_relaxation": {"source": "a calculated one from the Materials Project", "space_group": "P-1", "cell": {"a": 7.286, "b": 7.315, "c": 11.477, "alpha": 80.98, "beta": 80.85, "gamma": 60.61}, "sites": [["Ca", "2i", 0.0001, 0.2536, 0.4891], ["Ca", "2i", 0.2524, 0.0003, 0.9995], ["Zr", "2i", 0.2557, 0.4991, 0.9747], ["Zr", "2i", 0.4965, 0.257, 0.473], ["Ti", "2i", 0.0853, 0.9826, 0.7539], ["Ti", "2i", 0.1222, 0.385, 0.7458], ["Ti", "2i", 0.3629, 0.1274, 0.2474], ["Ti", "2i", 0.3746, 0.6275, 0.2517], ["O", "2i", 0.041, 0.3806, 0.9174], ["O", "2i", 0.0677, 0.7197, 0.2833], ["O", "2i", 0.0793, 0.3357, 0.2817], ["O", "2i", 0.1083, 0.831, 0.9016], ["O", "2i", 0.1628, 0.8959, 0.6049], ["O", "2i", 0.2084, 0.3781, 0.5711], ["O", "2i", 0.2476, 0.9437, 0.2226], ["O", "2i", 0.3015, 0.0549, 0.7775], ["O", "2i", 0.3369, 0.4323, 0.7909], ["O", "2i", 0.3784, 0.6187, 0.0824], ["O", "2i", 0.3792, 0.2043, 0.0742], ["O", "2i", 0.3794, 0.6245, 0.4202], ["O", "2i", 0.3822, 0.0359, 0.4165], ["O", "2i", 0.4392, 0.3371, 0.2909]]}}, "values": {"formation_energy_eV_per_atom": -3.506, "energy_above_hull_meV_per_atom": 0, "cohesive_energy_eV_per_atom": 6.87, "band_gap_eV": 3.43, "gap_is_direct": false, "least_direct_gap_eV": 3.47, "density_g_per_cm3": 4.44, "volume_Å3_per_atom": 11.53, "magnetic_order": "none", "dimensions_of_bonding": 3, "is_polar": false, "nearest_neighbours_Å": {"Ti–O": 1.8, "Zr–O": 2.02, "Ca–O": 2.38}, "neighbours": {"Ca1 and Ca2": "8 O at 2.38 to 2.53 Å", "Zr1 and Zr2": "7 O at 2.02 to 2.37 Å", "Ti1": "5 O at 1.80 to 2.13 Å", "Ti2 and Ti4": "6 O at 1.87 to 2.02 Å [TiO₆ octahedron, angles 77 to 99°]", "Ti3": "6 O at 1.84 to 2.16 Å [TiO₆ octahedron, uneven bonds, angles 80 to 105°]", "O1, O10 and O13": "1 Ti at 1.93 to 1.95 Å, 2 Zr at 2.11 to 2.36 Å and 1 Ca at 2.49 to 2.52 Å", "O2": "3 Ti (1 at 1.90, 1 at 1.95 and 1 at 1.96 Å) and 1 Ca at 2.53 Å", "O3": "2 Ti at 1.84 and 1.87 Å (146° apart) and 1 Ca at 2.39 Å", "O4, O5, O6 and O11": "1 Ti at 1.80 to 1.98 Å, 1 Zr at 2.02 to 2.22 Å and 2 Ca at 2.38 to 2.50 Å", "O7 and O8": "3 Ti at 1.96 to 2.16 Å and 1 Ca at 2.49 Å", "O9 and O14": "2 Ti at 1.89 to 1.98 Å and 1 Zr at 2.11 to 2.15 Å", "O12": "1 Ti at 1.92 Å, 2 Zr at 2.09 and 2.37 Å and 1 Ca at 2.51 Å"}, "shortest_distances_of_other_pairs_Å": {"Ti–Ti": 3.03, "Zr–Ti": 3.26, "Ca–Ti": 3.28, "Ca–Zr": 3.57, "Ca–Ca": 3.57, "Zr–Zr": 3.62}, "lowest_mixture_of_other_formulas": [{"formula": "CaTi2O5", "space_group": "Pbam", "share_of_atoms": 0.727, "formation_energy_eV_per_atom": -3.408, "structure_is_by_analogy": true}, {"formula": "ZrO2", "space_group": "P2_1/c", "share_of_atoms": 0.273, "formation_energy_eV_per_atom": -3.742, "structure_is_from": "the Materials Project"}], "energy_above_that_mixture_meV_per_atom": -6}, "measured": ["Measured on CaZrTi2O7 (zirconolite, C2/c): formation enthalpy -3713.8 kJ/mol (298.15 K, oxide melt solution calorimetry).", "Measured on CaZrTi2O7 (zirconolite, C2/c): formation enthalpy -3713.8 kJ/mol, or -3.4992 eV/atom (298.15 K, oxide melt solution calorimetry)."], "notes_on_the_results": {"notes": ["Through its 8 O, Ca1 shares edges with 2 Ca, 4 Zr and 5 Ti, and a corner with 1 Ti. Through its 8 O, Ca2 shares edges with 2 Ca, 4 Zr and 6 Ti. Through its 7 O, each Zr shares edges with 4 Ca, 2 Zr and 2 Ti, and corners with 4 Ti. Through its 5 to 6 O, each Ti shares edges with 2 to 3 Ca, 0 to 2 Zr and 0 to 2 Ti, and corners with 0 to 1 Ca, 2 Zr and 2 to 6 Ti (Ti–O–Ti 125 to 146°).", "No moments survive from a start with parallel spins.", "The band gap is indirect, from the zone-boundary point k = (0.5, 0.5, 0.5) to a point near k = (0.56, 0.22, 0.11). The least direct gap lies at the zone-boundary point k = (0.5, 0, 0). Here k is in the reciprocal axes of the conventional cell."]}, "run_times": {"relaxation_and_ground_state": ["The learned potential PET-MAD, first guess at the structure, which DFT may not use (44 atoms): 24 s on 4 vCPUs (AMD EPYC).", "r²SCAN single point, 2 runs (44 atoms): 16 s (75 k-points) and 17 s (24 k-points, spin-polarised) on 16 vCPUs (AMD EPYC).", "r²SCAN relaxation (44 atoms, 24 k-points, 5 steps): 17 s on 16 vCPUs (AMD EPYC).", "r²SCAN single point with band energies, 2 runs (44 atoms, 24 k-points): 32 s (bands at 60 k-points) and 46 s (bands at 90 k-points) on 16 vCPUs (AMD EPYC).", "Together these used 36 vCPU-minutes."]}}